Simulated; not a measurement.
{"material": "amorphous Si₇₆Y₁₃Al₁₁ oxide", "family": "silicate glasses and oxynitrides", "design": {"base": "Si", "second": "Al", "second_percent": 11, "third": "Y", "third_percent": 13, "fourth": null, "fourth_percent": 0, "nitrogen": 0}, "nominal_atomic_percent": {"Al": 3.82, "O": 65.28, "Si": 26.39, "Y": 4.51}, "method": "One cell of this glass, which learned potentials quenched from the melt and DFT then relaxed. One cell's values scatter about the glass's. Springs kept the hot anions from pairing. So fast a quench leaves more disorder than a real glass has, and the composition may really crystallise or unmix. VASP then calculated the cells in r²SCAN+rVV10 at one k-point, without spin. A cell counts as relaxed if no force is over 0.15 eV/Å. A learned potential proposes how the ions follow a strain or a field, and directions in which it slides are pinned. That can leave one cell's modulus a fifth too high. The moduli are Voigt's averages, an upper bound. Neighbours are counted within 1.32 times the cation's usual distance to its three nearest anions, and their means are over the cations. The mean bond length averages each kind of bond's median. The formation energy is from the elements' crystals and molecules, whose runs had their own cutoff and k-meshes, with no correction. The electrons' responses are plain r²SCAN's. The spectrum is of independent electrons on a finer mesh, with the empty bands raised by HSE06's shift. Tauc's line is fitted where α is 30,000 to 200,000 per cm, and no gap is given where it ends well below the cells' lowest transitions. The index is at 633 nm, from ε∞ in a finite field, with that spectrum's dispersion.", "check_against_measurements": {"summary": "Against measurements on dense films and bulk glasses of oxides and oxynitrides, this method's mean error, and its root-mean-square error in a change, were: density 1% low and 5% (45 cases); Young's modulus 18% low and 21% (29 cases); index 1% high and 3% (34 cases); dielectric constant κ 3% low and 37% (76 cases); Tauc gap 13% low and 23% (31 cases, and 1 with no value). Over amorphous materials of all sorts, they were 1% high and 2% for 50 bond lengths, and 1% high and 13% for 53 coordination numbers. No formation energy or thermal conductivity was compared.", "properties": {"density": {"bar": "met", "least_change_taken_as_resolved": "12%"}, "Young's modulus": {"bar": "missed, with an error in a change of 21% (23% among films), against a bar of 11% and 64% for predicting no change", "least_change_taken_as_resolved": "26%"}, "refractive index": {"bar": "missed, with an error in a change of 4.1% among films, against a bar of 3.5% and 19% for predicting no change", "least_change_taken_as_resolved": "7%"}, "dielectric constant κ": {"bar": "missed, with an error in a change of 37% (45% among films), against a bar of 15% and 90% for predicting no change", "least_change_taken_as_resolved": "45%"}, "Tauc gap": {"bar": "missed, with an error in a change of 23%, against a bar of 9% and 39% for predicting no change", "least_change_taken_as_resolved": "26%"}, "mean bond length": {"bar": "missed, with an error in a change of 2.7% among films, against a bar of 2% and 22% for predicting no change", "least_change_taken_as_resolved": "4%"}, "mean coordination number": {"bar": "missed, with an error in a change of 13% (15% among films), against a bar of 10% and 69% for predicting no change", "least_change_taken_as_resolved": "17%"}}}, "atoms_in_the_cell": {"Al": 3, "O": 64, "Si": 26, "Y": 5}, "density_g_per_cm3": 2.768, "youngs_modulus_gpa": 82.877, "mean_coordination": 4.353, "mean_bond_length_angstrom": 1.788, "formation_energy_ev_per_atom": -3.101, "bulk_modulus_gpa": 57.931, "shear_modulus_gpa": 32.847, "failures": [], "structure_from_the_learned_potential": {"cubic_cell_side_angstrom": 11.113, "positions_angstrom": {"Al": [[10.843, 8.806, 7.623], [7.328, 0.525, 0.475], [4.007, 0.87, 1.876]], "O": [[4.09, 4.309, 5.026], [8.214, 9.726, 3.268], [3.133, 8.228, 6.041], [2.073, 1.237, 2.176], [7.838, 3.734, 3.0], [5.604, 0.201, 1.061], [0.96, 2.94, 5.912], [5.431, 3.602, 7.065], [10.153, 4.845, 6.371], [0.979, 8.766, 0.592], [5.725, 7.606, 5.907], [1.694, 10.756, 10.066], [2.719, 10.5, 4.705], [6.478, 4.479, 1.049], [7.028, 6.38, 2.6], [7.788, 3.031, 8.061], [5.757, 6.328, 10.029], [0.936, 6.064, 10.978], [7.045, 5.489, 7.607], [10.314, 10.245, 10.525], [7.469, 0.818, 6.888], [4.45, 1.036, 3.53], [1.733, 1.274, 7.926], [5.205, 10.957, 5.752], [3.985, 5.925, 7.077], [2.241, 5.993, 4.435], [11.093, 4.137, 9.741], [3.695, 2.632, 1.075], [1.382, 8.525, 4.12], [5.24, 3.509, 10.128], [0.849, 9.561, 6.512], [7.476, 9.54, 5.804], [3.417, 1.589, 9.894], [7.263, 2.126, 10.968], [3.692, 10.624, 8.359], [0.597, 8.484, 9.105], [3.253, 1.623, 5.828], [9.283, 9.514, 8.216], [10.544, 10.989, 3.206], [7.58, 3.544, 5.525], [9.04, 5.337, 1.211], [3.447, 10.305, 1.486], [9.214, 0.916, 8.922], [2.748, 4.192, 10.222], [6.204, 9.929, 8.005], [7.719, 4.562, 9.981], [8.587, 0.598, 1.602], [4.473, 8.098, 8.24], [8.26, 6.947, 9.261], [1.061, 6.846, 2.232], [2.343, 3.65, 3.256], [5.586, 8.641, 1.799], [9.957, 3.232, 4.375], [8.281, 1.26, 4.076], [4.91, 9.477, 10.423], [3.207, 7.326, 0.563], [1.126, 3.528, 0.942], [7.699, 10.443, 10.351], [8.348, 6.758, 5.312], [10.138, 7.368, 6.937], [10.793, 6.536, 4.432], [9.822, 2.162, 6.757], [4.116, 5.489, 2.595], [2.909, 3.616, 7.408]], "Si": [[2.175, 2.818, 1.924], [8.37, 2.865, 4.228], [4.099, 4.395, 6.634], [4.376, 7.452, 6.751], [4.828, 9.547, 8.818], [2.604, 0.487, 9.038], [7.032, 5.876, 9.247], [7.711, 5.027, 2.054], [8.916, 0.047, 3.062], [3.272, 4.898, 3.773], [2.168, 2.334, 6.771], [6.591, 10.639, 6.541], [1.674, 7.234, 0.788], [1.096, 6.918, 3.821], [4.901, 9.78, 0.911], [2.024, 9.226, 5.499], [10.517, 3.322, 5.88], [0.628, 9.553, 10.285], [3.793, 3.005, 10.53], [9.054, 10.521, 9.515], [6.995, 3.928, 6.983], [6.71, 3.566, 10.831], [8.588, 1.686, 7.671], [9.848, 6.32, 5.718], [1.211, 4.424, 10.682], [3.968, 0.502, 4.942]], "Y": [[9.726, 5.676, 10.393], [7.016, 8.172, 3.918], [7.768, 7.885, 7.184], [1.256, 10.342, 2.563], [5.176, 6.538, 1.056]]}}, "structure_relaxed_by_dft": {"cubic_cell_side_angstrom": 11.099, "positions_angstrom": {"Al": [[10.832, 8.79, 7.617], [7.309, 0.531, 0.473], [3.996, 0.877, 1.87]], "O": [[4.098, 4.292, 5.017], [8.173, 9.718, 3.248], [3.133, 8.218, 6.04], [2.061, 1.236, 2.172], [7.836, 3.729, 2.988], [5.59, 0.207, 1.058], [0.967, 2.928, 5.894], [5.426, 3.584, 7.064], [10.145, 4.835, 6.357], [0.982, 8.748, 0.601], [5.723, 7.607, 5.903], [1.686, 10.73, 10.055], [2.723, 10.489, 4.703], [6.478, 4.473, 1.042], [7.009, 6.37, 2.603], [7.782, 3.031, 8.055], [5.739, 6.319, 10.012], [0.952, 6.058, 10.967], [7.034, 5.483, 7.592], [10.292, 10.204, 10.529], [7.462, 0.825, 6.886], [4.448, 1.038, 3.522], [1.72, 1.272, 7.926], [5.206, 10.937, 5.739], [3.988, 5.912, 7.065], [2.254, 5.989, 4.451], [11.047, 4.161, 9.716], [3.682, 2.635, 1.074], [1.38, 8.514, 4.129], [5.233, 3.503, 10.112], [0.855, 9.561, 6.521], [7.482, 9.535, 5.792], [3.428, 1.567, 9.891], [7.26, 2.125, 10.935], [3.68, 10.598, 8.34], [0.584, 8.445, 9.105], [3.263, 1.62, 5.837], [9.277, 9.499, 8.21], [10.516, 10.964, 3.215], [7.575, 3.546, 5.514], [9.036, 5.361, 1.209], [3.435, 10.295, 1.486], [9.209, 0.91, 8.924], [2.73, 4.171, 10.189], [6.2, 9.92, 7.993], [7.717, 4.573, 9.964], [8.561, 0.617, 1.609], [4.473, 8.081, 8.24], [8.237, 6.963, 9.239], [1.106, 6.826, 2.234], [2.324, 3.649, 3.255], [5.569, 8.632, 1.813], [9.95, 3.215, 4.364], [8.256, 1.251, 4.085], [4.914, 9.468, 10.411], [3.224, 7.338, 0.543], [1.115, 3.522, 0.926], [7.684, 10.424, 10.348], [8.335, 6.739, 5.3], [10.132, 7.365, 6.911], [10.783, 6.516, 4.41], [9.815, 2.154, 6.75], [4.1, 5.475, 2.578], [2.902, 3.613, 7.407]], "Si": [[2.156, 2.82, 1.919], [8.36, 2.859, 4.218], [4.096, 4.381, 6.626], [4.372, 7.441, 6.749], [4.826, 9.533, 8.806], [2.598, 0.478, 9.03], [7.019, 5.879, 9.23], [7.708, 5.026, 2.05], [8.89, 0.049, 3.064], [3.268, 4.886, 3.771], [2.165, 2.328, 6.768], [6.59, 10.631, 6.531], [1.691, 7.225, 0.784], [1.108, 6.906, 3.822], [4.888, 9.769, 0.911], [2.027, 9.218, 5.502], [10.51, 3.311, 5.87], [0.626, 9.524, 10.279], [3.784, 2.997, 10.512], [9.041, 10.5, 9.512], [6.987, 3.922, 6.972], [6.708, 3.567, 10.804], [8.586, 1.685, 7.672], [9.839, 6.308, 5.7], [1.194, 4.419, 10.651], [3.969, 0.505, 4.936]], "Y": [[9.725, 5.728, 10.382], [6.99, 8.155, 3.911], [7.765, 7.883, 7.163], [1.245, 10.333, 2.568], [5.175, 6.532, 1.054]]}}, "run_times": ["melt and quench on the learned potential PET-MAD-S 1.6 (with VASP's single points, to correct its pressure), 6 runs (98 atoms): 6,887 to 7,353 s each on 4 vCPUs (AMD EPYC).", "r²SCAN+rVV10 relaxation in VASP, 6 runs (98 atoms): 366 to 889 s each on 16 vCPUs (AMD EPYC).", "r²SCAN response to a field in VASP, 4 runs (98 atoms): 1,442 to 2,403 s each on 16 vCPUs (AMD EPYC).", "r²SCAN+rVV10 force constants in VASP, 4 runs (98 atoms): 547 to 620 s each on 16 vCPUs (AMD EPYC, Intel Xeon).", "r²SCAN+rVV10 elastic constants in VASP, 6 runs (98 atoms): 605 to 1,158 s each on 16 vCPUs (AMD EPYC, Intel Xeon).", "HSE06 levels in VASP, 4 runs (98 atoms): 121 to 241 s each on 16 vCPUs (AMD EPYC).", "r²SCAN optical spectrum in VASP, 4 runs (98 atoms): 551 to 676 s each on 16 vCPUs (AMD EPYC).", "r²SCAN response to a field in VASP (again, by damped steps, as the Born charges had missed their sum rule) (98 atoms): 1,093 s on 16 vCPUs (Intel Xeon)."]}